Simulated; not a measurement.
{"molecule": "Fe(allyl)2", "what": "The cross section and rate for the ionisation of bis(allyl)iron by electrons, with its polarisability, in the gas", "formula": "C6H10Fe", "ligands": {"allyl": "allyl"}, "about": "Each species is calculated as one molecule in vacuum, in its lowest form found. Molecules are chosen to fill series, and some have never been made.", "series": ["The ions of M(allyl)2, in the gas", "The ions of FeX2, in the gas"], "method": {"structure": "The lowest form found of the neutral, a triplet, from starts that the learned potential OrbMol-v2 proposed. It was relaxed in ωB97X-D3(BJ), in PySCF.", "cross_section": "The binary-encounter-Bethe (BEB) model of Kim and Rudd (Phys. Rev. A 50, 3954), a formula with no fitted constant, on the binding and kinetic energies of Hartree–Fock orbitals from PySCF 2.15.1. Those are in def2-TZVP. The level with the largest share (96%) of the orbital that ωB97X-D3(BJ)'s ion lacks is moved to ωB97M-V's vertical ionisation energy, as is any that lies above that, and the others keep Hartree–Fock's energies, which are often too deep. The rates depend strongly on those levels, so they're rougher than the peak. It's the total over all the ions that a collision gives, but leaves out excitation followed by autoionisation. Orbitals of like energies are listed together. Atoms beyond Ne have that basis uncontracted, and SBKJC core potentials, after Huo and Kim (Chem. Phys. Lett. 319, 576). Ionisation from those cores is left out.", "on_G₀W₀'s_levels": "The same sum, on ωB97X-D3(BJ)'s orbitals in that basis, with their binding energies from PySCF's G₀W₀ (density-fitted, by analytic continuation), and with no level moved. Each estimates a band of the photoelectron spectrum, without spin–orbit coupling, though beyond about 20 eV a real band often breaks up into satellites. Levels that DFT puts deeper than 40 eV only keep DFT's energies, and are marked so. A level's make-up is Löwdin's, in the free atoms' orbitals. Each spin has levels of its own, which only roughly stand for the ion's multiplets.", "dipole_and_polarisability": "ωB97M-V without its VV10 term, in PySCF, with all electrons in x2c-TZVPPall and diffuse functions. The polarisability is the electronic part alone, from the dipole in small static fields."}, "checks_against_measurements": ["On 1 measured peak cross section of a transition metal's compound, BEB on Hartree–Fock's levels is off by 0.30 Å² (2.0%), but that is too few to judge. BEB on G₀W₀'s levels is off by 9.7%.", "The rates, and the cross sections away from the peak, aren't checked.", "On 23 measured first photoelectron bands of transition metals' compounds (mostly closed shells), G₀W₀ is off by a mean of 0.25 eV (2.6%) and at most 0.7 eV, which passes the limit of 5% that was set beforehand. Their deeper levels aren't checked.", "On 16 measured polarisabilities (of hydrides, halides, three metallocenes and OsO4), ωB97M-V is off by a mean of 0.31 Å³ (3.6%), which passes the limit of 6% that was set beforehand, as do its trends. It had no case like this one, so this counts as unchecked."], "doubts": ["Some of these results are doubtful; see the notes after them."], "vertical_ionisation_energy_eV": {"ωB97M-V": 7.07, "PBE0-D3(BJ)": 6.96, "r²SCAN-D4": 7.2, "B2GP-PLYP-D3(BJ)": 7.4, "CCSD(T)": 7.17}, "Hartree–Fock_orbitals_[binding_eV,kinetic_eV,electrons]": [[7.9, 28.3, 1], [8.5, 43.6, 1], [8.8, 29.5, 1], [9.4, 73.6, 1], [10.9, 160.9, 1, "moved to the ionisation energy"], [11.1, 32.8, 1], [11.2, 144.2, 1], [11.6, 51.1, 1], [12.6, 64.9, 1], [13.0, 29.1, 1], [13.1, 80.7, 1], [13.1, 129.5, 1], [13.8, 159.6, 1], [13.9, 63.9, 1], [14.2, 32.8, 4], [14.4, 73.8, 1], [14.5, 27.8, 1], [14.9, 108.7, 1], [15.6, 95.8, 1], [15.7, 31.7, 3], [16.5, 83.8, 1], [17.5, 33.2, 1], [17.7, 29.9, 2], [18.1, 48.4, 1], [20.6, 33.8, 4], [24.7, 38.1, 4], [29.4, 39.8, 4], [68.3, 103.2, 1], [70.0, 102.9, 2], [76.0, 104.5, 2], [77.4, 104.3, 1], [110.4, 56.0, 1], [116.3, 56.5, 1], [305.4, 435.9, 12]], "BEB_cross_section_Å²": {"8 eV": 0.0451, "10 eV": 0.635, "12 eV": 1.45, "15 eV": 3.04, "20 eV": 6.48, "30 eV": 11.8, "50 eV": 16.5, "70 eV": 17.7, "100 eV": 17.5, "200 eV": 14.4, "500 eV": 8.77, "1000 eV": 5.41}, "its_peak": {"eV": 80, "Å²": 17.8}, "BEB_rate_coefficient_for_Maxwellian_electrons_m³_per_s": {"kT = 2 eV": {"value": 7.9e-16, "with_the_methods'_highest_and_lowest_ionisation_energies": [7.6e-16, 8e-16]}, "kT = 3 eV": {"value": 4.8e-15, "with_the_methods'_highest_and_lowest_ionisation_energies": [4.7e-15, 4.8e-15]}, "kT = 5 eV": {"value": 2.6e-14, "with_the_methods'_highest_and_lowest_ionisation_energies": [2.6e-14, 2.6e-14]}, "kT = 10 eV": {"value": 1.2e-13, "with_the_methods'_highest_and_lowest_ionisation_energies": [1.2e-13, 1.2e-13]}}, "on_G₀W₀'s_levels": {"G₀W₀_levels_[binding_eV,kinetic_eV,electrons,make-up]": [[7.0, 146.2, 1, "81% Fe 3d"], [7.2, 162.5, 1, "88% Fe 3d"], [7.9, 33.0, 1, "94% C 2p"], [8.3, 31.3, 1, "95% C 2p"], [8.6, 69.7, 1, "63% C 2p, 34% Fe 3d"], [8.6, 161.6, 2, "81% Fe 3d"], [9.0, 171.3, 1, "88% Fe 3d"], [9.4, 98.2, 1, "49% Fe 3d, 48% C 2p"], [9.4, 180.0, 1, "90% Fe 3d"], [10.6, 37.0, 1, "83% C 2p"], [10.7, 32.7, 1, "86% C 2p"], [12.0, 29.4, 2, "71% C 2p, 20% H 1s"], [13.1, 33.2, 4, "62% C 2p, 33% H 1s"], [13.2, 37.8, 2, "63% C 2p, 30% H 1s"], [13.4, 29.2, 1, "69% C 2p, 22% H 1s"], [13.5, 44.1, 1, "59% C 2p, 21% H 1s"], [14.5, 33.1, 4, "70% C 2p, 24% H 1s"], [16.1, 29.6, 3, "63% C 2p, 27% H 1s"], [16.2, 32.8, 1, "60% C 2p, 27% H 1s"], [18.4, 33.6, 4, "36% C 2p, 33% H 1s"], [21.4, 39.4, 4, "48% C 2s, 24% C 2p"], [25.0, 40.6, 4, "66% C 2s"], [60.9, 102.8, 3, "99% Fe 3p", "DFT's"], [64.1, 103.9, 3, "99% Fe 3p", "DFT's"], [96.4, 55.8, 1, "97% Fe 3s", "DFT's"], [99.3, 56.2, 1, "97% Fe 3s", "DFT's"], [279.6, 435.5, 12, "99% C 1s", "DFT's"]], "BEB_cross_section_Å²": {"8 eV": 0.0879, "10 eV": 0.891, "12 eV": 2.0, "15 eV": 4.34, "20 eV": 8.76, "30 eV": 15.1, "50 eV": 20.2, "70 eV": 21.3, "100 eV": 20.9, "200 eV": 16.9, "500 eV": 10.3, "1000 eV": 6.32}, "its_peak": {"eV": 75, "Å²": 21.4}, "BEB_rate_coefficient_for_Maxwellian_electrons_m³_per_s": {"kT = 2 eV": 1.1e-15, "kT = 3 eV": 6.7e-15, "kT = 5 eV": 3.5e-14, "kT = 10 eV": 1.6e-13}, "agreement": "Its first level, at 7.02 eV, is 1% below ωB97M-V's vertical ionisation energy. Its peak is 20% above that on Hartree–Fock's levels, and its rate at kT = 3 eV is 39% above theirs."}, "in_ωB97M-V": {"dipole_moment_D": 0.66, "mean_polarisability_Å³": 15.2}, "atoms_in_ωB97X-D3(BJ)_Å": "Fe 0.000 0.000 0.000; C 0.772 1.489 1.186; C 1.692 0.426 1.020; C 2.036 -0.034 -0.274; H 0.788 2.326 0.474; H 0.407 1.740 2.185; H 1.893 -0.230 1.878; H 2.142 0.695 -1.090; H 2.632 -0.943 -0.387; C -0.723 -1.025 -1.627; C -1.733 -0.803 -0.660; C -1.985 0.499 -0.168; H -0.569 -0.280 -2.420; H -0.441 -2.047 -1.893; H -2.097 -1.661 -0.078; H -1.921 1.353 -0.858; H -2.665 0.639 0.676", "notes_on_the_results": {"doubts": ["In the reference determinant of B2GP-PLYP-D3(BJ), Fe(allyl)2⁺ at the neutral's structure is a mixture of spins (⟨S²⟩ is 4.09, against 3.75 for a pure quartet), which makes B2GP-PLYP-D3(BJ) less sure."]}, "run_times": ["ωB97X-D3(BJ) relaxations of a neutral species, with its vibrations, and its single points in four functionals and with spin–orbit coupling, and its ions at that structure, its Hartree–Fock orbitals and its dipole in small fields, in PySCF (17 atoms): 1,662 s on 8 vCPUs (AMD EPYC).", "ωB97X-D3(BJ) single points of a neutral and its cation, with the neutral's Hartree–Fock orbitals and G0W0 levels, in PySCF (17 atoms): 242 s on 8 vCPUs (AMD EPYC)."]}